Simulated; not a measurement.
{"formula": "Ir2GeSb", "space_group": "Pmc2_1", "property": "orbital make-up of the electronic states", "method": {"name": "r²SCAN, with Löwdin's projections of the states", "program": "our DFT code", "known_error": "In our tests on 61 crystals, our DFT code and VASP agreed within 0.05 eV on a centre and 1 point on a share nine times in ten, but another choice of orbitals often changes a share by 10 to 60% of itself, and typically moves a centre by 0.1 eV, or by 0.3 for an early metal's d and 0.7 for a metal's p."}, "notes": ["Our DFT code projects the states on free atoms' orbitals, made orthogonal by Löwdin's method, and our own script averages over energy, so counts and shares are approximate.", "A shell's centre is the mean energy of the middle 80% of its filled states, over all its element's atoms, and its marks are the means around their 10% and 90% points. Its count includes its share of the bonds, so a formally empty shell has one too.", "Energies are from the Fermi level, and states are counted down to −12 eV, or −17 for Ge 4s, Ge 4p, Sb 5s and Sb 5p. A shell may have gaps between its marks, so its centre is a mean and needn't be a level. Weight in a distant band can pull a mark far out, and the centre too.", "Densities of states are of both spins, and are converged to about 5%, except beside narrow peaks and in dips. Those at the Fermi level are averaged over about 0.1 eV, so beside a steep edge they take in its tail.", "The rest of the states lies in shells that aren't named, such as most elements' outer s, or in no orbital, as between the atoms. Most metals' empty p shells aren't projected on, so their neighbours' counts and shares take in part of that weight.", "These states are calculated without spin–orbit coupling, which would split Ir 5d and Sb 5p."], "values": {"filled_shells": {"Ir 5d": {"electrons_per_atom": 8.2, "centre_eV": -3.07, "lower_mark_eV": -5.8, "upper_mark_eV": -1.1}, "Ge 4s": {"electrons_per_atom": 1.5, "centre_eV": -9.3, "lower_mark_eV": -11.2, "upper_mark_eV": -4.1}, "Ge 4p": {"electrons_per_atom": 2.7, "centre_eV": -4.25, "lower_mark_eV": -7.7, "upper_mark_eV": -1.3}, "Sb 5s": {"electrons_per_atom": 1.5, "centre_eV": -10.55, "lower_mark_eV": -12.3, "upper_mark_eV": -5.2}, "Sb 5p": {"electrons_per_atom": 3.1, "centre_eV": -4.71, "lower_mark_eV": -7.6, "upper_mark_eV": -1.5}}, "states_at_the_fermi_level_per_eV_per_atom": 0.15, "mean_states_per_eV_per_atom_in_ranges_from_the_fermi_level": {"−1.5 to 0 eV": 0.63, "−0.3 to 0 eV": 0.16, "0 to 0.3 eV": 0.14, "0 to 1.5 eV": 0.28}, "shares_at_the_fermi_level_percent": {"Ir 5d": 55, "Ge 4p": 17, "Sb 5p": 14, "Sb 5s": 3, "Ge 4s": 3, "the rest": 7}, "states_at_the_fermi_level_per_eV_per_atom_of_its_element": {"Ir 5d": 0.16, "Ge 4s": 0.02, "Ge 4p": 0.1, "Sb 5s": 0.021, "Sb 5p": 0.084}}, "structure": {"cell": {"a": 3.791, "b": 6.469, "c": 5.685}, "sites": [["Ir", "2a", 0, 0.0718, 0], ["Ir", "2b", 0.5, 0.469, 0.0233], ["Ge", "2a", 0, 0.3539, 0.7243], ["Sb", "2b", 0.5, 0.1612, 0.329]], "relaxed_in": "r²SCAN", "starting_structure": "a calculated one from the Open Quantum Materials Database"}, "ground_state": {"method": "r²SCAN", "program": "our DFT code", "energy_above_hull_meV_per_atom": 42, "magnetic_order": "none"}, "notes_on_the_results": {"notes": ["Within 1.5 eV of the Fermi level the density of states, per eV and atom and averaged over about 0.1 eV, is highest (1.40) at the lower end of that range. Within 1.5 eV of the Fermi level it is lowest (0.13) at +0.45 eV."]}, "run_times": {"this_property": ["Our DFT code, r²SCAN single point with density of states (8 atoms, 324 k-points, 2,040-point k-mesh for the density of states): 38 s on 16 vCPUs (AMD EPYC)."]}}